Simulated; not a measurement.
{"formula": "Y2MgAu4Si3", "space_group": "P-4m2", "property": "relaxed structure and formation energy", "method": {"name": "r²SCAN", "program": "our DFT code", "known_error": "On alloys and other crystals with few anions or none in our tests, it missed measured formation enthalpies by 0.05 eV per atom and volumes by 1.5% on average. Its competing phases and elements may have used any of our builds. Put on one zero, their energies agreed within 0.13 meV per atom in nine of ten, but about one magnetic run in fifty ended in another state."}, "notes": ["A learned potential took the relaxation's first steps, and DFT finished it. No distortion of lower symmetry was looked for, except any that an order of spins or orbitals brings, so the crystal may be unstable against one.", "The values with spin–orbit coupling rest on a further run, with no atom moved. All the others leave it out. In our tests on six compounds, our DFT code and VASP differed by 0.01 eV per atom on average in the coupling's effect on the formation energy.", "The hull is built from a list of measured and predicted phases of these elements, in the same method. Most of those were relaxed by a learned potential and then loosely by DFT, which in a few left the potential's cell as it was.", "In our tests the cohesive energies of 22 transition metals missed by 0.4 eV per atom on average, and a compound carries its elements' errors in proportion.", "The states at the Fermi level are averaged over about 0.1 eV.", "A label such as Au1 counts that element's sites, in the structure's order.", "The formation energy is relative to hcp Y (ferromagnetic in r²SCAN, unlike the real metal; the moments lower that metal by about 40 meV per Y atom), hcp Mg, fcc Au and diamond Si.", "Our list of phases has no other structure of this formula, so none was compared."], "structure": {"cell": {"a": 4.167, "c": 10.943}, "sites": [["Y", "2g", 0, 0.5, 0.2691], ["Mg", "1a", 0, 0, 0], ["Au", "1c", 0.5, 0.5, 0.5], ["Au", "1d", 0, 0, 0.5], ["Au", "2g", 0, 0.5, 0.8555], ["Si", "1b", 0.5, 0.5, 0], ["Si", "2g", 0, 0.5, 0.6373]], "relaxed_in": "r²SCAN", "before_relaxation": {"source": "a calculated one from the Alexandria database", "space_group": "P-4m2", "cell": {"a": 4.227, "c": 10.864}, "sites": [["Y", "2g", 0, 0.5, 0.2684], ["Mg", "1a", 0, 0, 0], ["Au", "1c", 0.5, 0.5, 0.5], ["Au", "1d", 0, 0, 0.5], ["Au", "2g", 0, 0.5, 0.8578], ["Si", "1b", 0.5, 0.5, 0], ["Si", "2g", 0, 0.5, 0.6368]]}}, "values": {"formation_energy_eV_per_atom": -0.659, "energy_above_hull_meV_per_atom": 52, "cohesive_energy_eV_per_atom": 4.42, "band_gap_eV": 0.0, "states_at_fermi_level_per_eV_per_atom": 0.29, "unenhanced_sommerfeld_coefficient_mJ_per_K2_per_mol_of_atoms": 0.69, "density_g_per_cm3": 9.39, "volume_Å3_per_atom": 19.0, "magnetic_order": "none", "formation_energy_with_spin_orbit_eV_per_atom": -0.691, "band_gap_with_spin_orbit_eV": 0.0, "states_at_fermi_level_with_spin_orbit_per_eV_per_atom": 0.29, "dimensions_of_bonding": 3, "is_polar": false, "nearest_neighbours_Å": {"Au–Si": 2.39, "Mg–Au": 2.62, "Y–Si": 3.12}, "neighbours": {"Y": "6 Si (4 at 3.12 and 2 at 3.61 Å), 8 Au (4 at 3.25 and 4 at 3.28 Å) and 2 Mg at 3.61 Å [1 more Si at 4.03 Å]", "Mg": "4 Au at 2.62 Å, 4 Si at 2.95 Å and 4 Y at 3.61 Å [distorted cuboctahedron]", "Au1 and Au2": "4 Si at 2.57 Å, 4 Au at 2.95 Å and 4 Y at 3.28 Å", "Au3": "3 Si (1 at 2.39 and 2 at 2.62 Å), 2 Mg at 2.62 Å and 4 Y at 3.25 Å", "Si1": "4 Au at 2.62 Å, 4 Mg at 2.95 Å and 4 Y at 3.61 Å [distorted cuboctahedron]", "Si2": "5 Au (1 at 2.39 and 4 at 2.57 Å) and 4 Y at 3.12 Å"}, "lowest_mixture_of_other_formulas": [{"formula": "Y3Au4Si4", "space_group": "Immm", "share_of_atoms": 0.733, "formation_energy_eV_per_atom": -0.793, "structure_is_from": "OQMD"}, {"formula": "Mg2Au3", "space_group": "I4/mmm", "share_of_atoms": 0.167, "formation_energy_eV_per_atom": -0.533, "structure_is_from": "Alexandria"}, {"formula": "MgAu", "space_group": "Pm-3m", "share_of_atoms": 0.067, "formation_energy_eV_per_atom": -0.61, "structure_is_from": "the Materials Project"}, {"formula": "Si", "share_of_atoms": 0.033}], "energy_above_that_mixture_meV_per_atom": 52}, "notes_on_the_results": {"notes": ["No lower state came from starting with parallel or opposed spins."]}, "run_times": {"relaxation_and_ground_state": ["The learned potential PET-MAD, first guess at the structure, which DFT may not use (10 atoms): 10 s on 4 vCPUs (AMD EPYC).", "Our DFT code, r²SCAN single point, 8 runs (10 atoms): from 8 s (216 k-points, light settings) to 21 s (432 k-points) on 4 vCPUs (AMD EPYC), summing to 2.0 min.", "Our DFT code, r²SCAN single point, 4 runs (20 atoms, spin-polarised, light settings): from 16 s (98 k-points) to 27 s (108 k-points) on 16 vCPUs (AMD EPYC), summing to 83 s.", "Our DFT code, r²SCAN relaxation (10 atoms, 196 k-points, 4 steps): 24 s on 4 vCPUs (AMD EPYC).", "Our DFT code, r²SCAN relaxation (10 atoms, 432 k-points, 4 steps): 12 s on 16 vCPUs (AMD EPYC).", "Our DFT code, r²SCAN single point with band energies (10 atoms, 256 k-points, bands at 115 k-points): 11 s on 16 vCPUs (AMD EPYC).", "Our DFT code, r²SCAN single point with density of states (10 atoms, 147 k-points, 1,176-point k-mesh for the density of states): 18 s on 4 vCPUs (AMD EPYC).", "Our DFT code, r²SCAN+SOC single point with density of states (10 atoms, 147 k-points, 1,176-point k-mesh for the density of states): 27 s on 16 vCPUs (AMD EPYC).", "Together these used 47 vCPU-minutes."]}}